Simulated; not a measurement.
{"formula": "Ni2Pt5Si", "space_group": "Pbam", "property": "electric field gradients and quadrupole couplings", "method": {"name": "r²SCAN", "program": "our DFT code", "known_error": "These runs use our DFT code's usual PAW data, as the ground state did."}, "notes": ["The gradients are for atoms at rest. Vzz is the tensor's principal value of largest size. A coupling is the size of eQVzz/h, for the isotope's tabulated quadrupole moment Q (Stone, IAEA, INDC(NDS)-0833, 2021). A site's number counts its element's sites in the structure's order.", "Spin–orbit coupling is left out, which can move the gradients at and beside Pt. In our tests it moved some heavy elements' by next to nothing, and Bi's in Bi₂Se₃ by over half.", "The remaining notes are on the crystal's structure and ground state.", "r²SCAN can give a metal moments that are too large, or that the real one lacks, and can choose the wrong order."], "caution": "Some of these results are doubtful; see the notes after them.", "structure": {"cell": {"a": 5.385, "b": 10.409, "c": 3.961}, "sites": [["Ni", "4g", 0.1821, 0.1397, 0], ["Pt", "2b", 0, 0, 0.5], ["Pt", "4g", 0.1921, 0.3974, 0], ["Pt", "4h", 0.0698, 0.7333, 0.5], ["Si", "2d", 0, 0.5, 0.5]], "relaxed_in": "r²SCAN", "starting_structure": "a calculated one from the Alexandria database"}, "values": {"sites": {"Ni": {"Vzz_1e21_V_per_m2": -4.67, "asymmetry": 0.03, "isotope": "61Ni", "quadrupole_coupling_size_MHz": 18.3, "highest_NQR_line_MHz": 9.16}, "Pt1": {"Vzz_1e21_V_per_m2": 9.62, "asymmetry": 0.53, "Vzz_axis": "at 53° to its shortest bond (to Ni)"}, "Pt2": {"Vzz_1e21_V_per_m2": -5.64, "asymmetry": 0.58}, "Pt3": {"Vzz_1e21_V_per_m2": -6.09, "asymmetry": 0.37, "Vzz_axis": "along a (towards a neighbouring Pt)"}, "Si": {"Vzz_1e21_V_per_m2": 3.27, "asymmetry": 0.39}}}, "ground_state": {"method": "r²SCAN", "program": "our DFT code", "energy_above_hull_meV_per_atom": 59, "magnetic_order": "antiferromagnetic"}, "notes_on_the_results": {"notes": ["By Löwdin's projections in our DFT code, Pt1's d orbitals hold 9.06 electrons, and dxy + dx²−y² − (dxz + dyz)/2 − dz² is −0.06, with z along the axis of Vzz; Pt2's d orbitals hold 9.04 electrons, and dxy + dx²−y² − (dxz + dyz)/2 − dz² is −0.06, with z along the axis of Vzz; Pt3's d orbitals hold 9.06 electrons, and dxy + dx²−y² − (dxz + dyz)/2 − dz² is +0.01, with z along the axis of Vzz. These counts move charge from anions to cations, so they compare only between sites with like neighbours, and to about 0.03 electron. A positive imbalance makes Vzz more positive, but uneven p orbitals, which aren't counted, often outweigh it.", "The gradient at Pt1, Pt2 and Pt3 is what is left of large parts that cancel.", "The gradient at Ni is less sure than the known error says. In our repeats of gradients over 0.3 × 10²¹ V/m² that passed our other checks, our DFT code's and VASP's sizes differed by over a quarter at 17 of 48 sites of Ni, against 4% of the sites of most other elements.", "At Ni and Si, a coarser mesh of k-points may change the gradient by up to a quarter, or by 0.04 × 10²¹ V/m² where it is small.", "We haven't compared a gradient at Pt1, Pt2 and Pt3 with measurement, so the known error doesn't cover it.", "The gradients are those of the magnetic state, whose order, uneven filling of the orbitals or slight distortion can give a site a gradient or an asymmetry that the structure's symmetry forbids. Where it makes a site's atoms differ, the largest is given. Vzz runs from −5.64 to −5.10 at Pt2, from −6.09 to −5.45 at Pt3 and from −4.67 to −3.42 at Ni. An NQR line leaves out the hyperfine field of that order, which would split it."]}, "run_times": {"this_property": ["Our DFT code, r²SCAN single point with electric field gradients (32 atoms, 240 k-points, spin-polarised): 3.6 min on 16 vCPUs (Intel Xeon).", "Our DFT code, r²SCAN single point with electric field gradients on a coarser k-mesh as a check (32 atoms, 140 k-points, spin-polarised): 5.6 min on 16 vCPUs (Intel Xeon).", "Our DFT code, r²SCAN single point (32 atoms, 240 k-points, spin-polarised): 2.8 min on 16 vCPUs (AMD EPYC).", "Together these used 3.2 vCPU-hours."]}}